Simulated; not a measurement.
{"title": "The residual resistivity of Cu (fcc) with Mn on sites of Cu, 12.0 for each 100 of all its sites", "composition, at.%": {"Cu": 88.0, "Mn": 12.0}, "the perfect crystal": "Cu (fcc), Fm-3m (225)", "series": ["The residual resistivity of Cu (fcc) with Mn on sites of Cu", "The residual resistivity of Cu (fcc) with defects, about 12 for each 100 of all the crystal's sites", "The residual resistivity of metals with Mn on sites of the host, about 12 for each 100 of all the crystal's sites"], "method": "The Kubo–Greenwood formula, summed by our own script on the levels and velocities of plane-wave PAW DFT in VASP 6.6.1, in PBEsol, r²SCAN and LDA, all on structures that PBEsol relaxed at 400 eV on 2×2×2 k-points. Each method keeps one self-consistent run on each cell, on 8 other inequivalent k-points, at 400 eV, with a Gaussian smearing of 0.1 eV and the PBE PAW datasets Mn and Cu. The moments are collinear. In each cell's first start they were parallel, but free to turn over. Each spin's resistivity is fitted alone, and the two are combined in parallel, as if no spin flipped. PBEsol comes first, since r²SCAN tends to overestimate metals' moments. Since weak moments are easily lost, that start's charge first settled without spin, and moments of 3 μB on each Mn then had 20 steps of plain mixing, before Pulay's. The atoms' relaxation lacked that care, and may have had smaller moments or none. In PBEsol, r²SCAN and LDA, each cell also had a second start, without that care, from the moments that its relaxation ended with, any reversed ones included. That run is the one given wherever it ended over 0.01 eV lower, which was for 2 cells in PBEsol (by 1.79 to 2.16 eV), 2 cells in r²SCAN (by 1.57 to 1.85 eV) and 2 cells in LDA (by 1.59 to 1.86 eV). No other magnetic order was tried. The perfect crystal was run without spin. A periodic cell conducts perfectly by itself, so each one's conductivity, as a mean over directions, was summed with an added scattering rate η of 0.1 to 0.5 eV (a Lorentzian's half width), and fitted to 1/(ρ + aη) + cη. The result is the cells' mean ρ, and the extrapolation is our own. The atoms are at rest, so it leaves out phonons, as well as grain boundaries, surfaces, spin–orbit coupling and localisation beyond the cell.", "structures found by": "Three supercells of different shapes each had 208 Cu sites. In each, 25 random Cu atoms were replaced by Mn. Each cell was shaken and relaxed on the learned potential PET-MAD, and PBEsol then relaxed its atoms and its cell. The disorder is frozen in, and wasn't annealed. We didn't calculate whether the crystal would hold so much, or would hold it in this form, so a real film may instead have other defects, clusters or a second phase.", "our tests": "We compared about 680 of our results with about 3 defects for each 100 sites, in PBEsol, with the dilute limit by another method and program, which they needn't match exactly. In hosts with ample carriers, about 530 defects with no spin gave a median of 0.99 times that limit, with four fifths between 0.78 and 1.22 times, and all between 0.3 and 2.5. Another 70 weak scatterers, whose limit is under 5 µΩ·cm, gave 0.8 to 2.3 times, and 34 that were run with spin 0.2 to 1.9. In semimetals and other hosts with few carriers, 46 gave 0.1 to 3.3 times. That leaves out the cases that we call unresolved and ten whose guests lay in another place, and no larger amount was compared. The functionals share these errors, so their spread is no bound on them.", "lab check": "This method narrowly passed its lab check on crystals. r²SCAN (or PBEsol, for three with moments) was off by a factor of 1.32 on average, where our limit for passing is 1.35, against the measured residual resistivities of 21 crystals with 2 to 26% of vacancies or solutes. It gave 0.6 to 1.3 times the measured value, but 3.5 times for one nitride whose perfect crystal is unstable. It put in the right order all ten pairs that differ only in amount, and whose measured values differ by over 20%. None had interstitials or exchanged atoms, and none was of NiAl, TiN, Ru, Mo, Rh or Ir.", "doubts": ["Some of these results are doubtful; see the notes after them."], "what failed in a cell": ["In LDA: It passed its time limit."], "results": {"PBEsol": {"the residual resistivity, in µΩ·cm": 33.2, "the same from each cell alone, µΩ·cm": [33.7, 32.7], "the same from η of 0.2 to 0.6 eV, µΩ·cm": 35.5, "the same for each spin alone, along the starting moments and against them, as a mean over the cells with spin, µΩ·cm": [42, 160], "the same for the perfect crystal, which should give zero, µΩ·cm": 0.0, "states at the Fermi level, per eV and atom": 0.41, "the perfect crystal's states there": 0.31, "mean and largest size of an atom's moment, μB": [0.42, 3.48], "each cell's net moment and the sum of its atoms' moments' sizes, μB": [[54.6, 86.8], [54.4, 85.9]]}, "r²SCAN": {"the residual resistivity, in µΩ·cm": 21.5, "the same from each cell alone, µΩ·cm": [21.6, 21.3], "the same from η of 0.2 to 0.6 eV, µΩ·cm": 23.0, "the same for each spin alone, along the starting moments and against them, as a mean over the cells with spin, µΩ·cm": [27, 110], "the same for the perfect crystal, which should give zero, µΩ·cm": 0.0, "states at the Fermi level, per eV and atom": 0.33, "the perfect crystal's states there": 0.29, "mean and largest size of an atom's moment, μB": [0.47, 3.89], "each cell's net moment and the sum of its atoms' moments' sizes, μB": [[60.6, 98.7], [60.9, 98.6]]}, "LDA": {"the residual resistivity, in µΩ·cm": 42.6, "the same from each cell alone, µΩ·cm": [42.7, 42.5], "the same from η of 0.2 to 0.6 eV, µΩ·cm": 44.7, "the same for each spin alone, along the starting moments and against them, as a mean over the cells with spin, µΩ·cm": [56, 180], "the same for the perfect crystal, which should give zero, µΩ·cm": 0.0, "states at the Fermi level, per eV and atom": 0.45, "the perfect crystal's states there": 0.31, "mean and largest size of an atom's moment, μB": [0.38, 3.3], "each cell's net moment and the sum of its atoms' moments' sizes, μB": [[51.5, 80.7], [51.1, 79.4]]}}, "the methods' range, as % of their mean": 65, "the resistivity over the number of defects for each 100 of all the sites, µΩ·cm": {"PBEsol": 2.8, "r²SCAN": 1.8, "LDA": 3.5}, "each element's rough share of the states at the Fermi level within the atoms' spheres, in PBEsol, %": {"Cu": 66, "Mn": 34}, "the relaxed cells, in PBEsol": {"density, g/cm³": 9.01, "the perfect crystal's density, g/cm³": 9.37, "swelling over the perfect crystal with as many sites, % by volume (unsure by 0.5 points or more)": 2.3, "the largest principal strain of any cell against the perfect crystal, at equal volumes, % (unsure by up to 2 points)": 0.9, "rms move of the atoms from their sites, Å": 0.03, "shortest and typical distance from an atom of the first element to the nearest of the second, Å": {"Mn–Mn": [2.38, 2.55], "Mn–Cu": [2.5, 2.52], "Cu–Cu": [2.47, 2.51]}}, "the first cell": {"vectors, Å": [[3.583, -7.181, -10.737], [-10.78, 3.582, -7.163], [7.182, 10.761, -3.567]], "atoms, Å": [["Mn", 3.58, -1.8, -12.51], ["Mn", 8.95, 3.59, -12.48], ["Mn", -0.04, 1.84, -16.04], ["Mn", 3.57, 5.38, -16.1], ["Mn", 1.8, 1.72, -14.37], ["Mn", 0.0, -1.8, -12.5], ["Mn", -0.05, 3.58, -14.33], ["Mn", 1.75, 1.79, -10.72], ["Mn", 5.36, 5.33, -10.74], ["Mn", 7.19, 7.2, -10.7], ["Mn", 3.61, 0.0, -7.15], ["Mn", 1.78, 7.15, -12.52], ["Mn", 0.01, 1.86, -8.94], ["Mn", 7.21, 7.11, -7.15], ["Mn", -3.63, 1.78, -8.93], ["Mn", 0.02, 5.36, -8.92], ["Mn", 1.77, 7.14, -8.98], ["Mn", -0.01, 3.6, -7.21], ["Mn", 5.35, 8.98, -7.12], ["Mn", 5.43, 7.18, -5.43], ["Mn", 1.8, 1.81, -3.59], ["Mn", -3.61, 1.79, -5.39], ["Mn", -10.73, 3.6, -7.19], ["Mn", -7.21, 3.6, -7.16], ["Mn", 1.79, 0.0, -16.07], ["Cu", 3.63, 1.79, -16.12], ["Cu", 5.39, 3.59, -16.1], ["Cu", -0.01, -3.59, -14.32], ["Cu", 1.78, -1.8, -14.31], ["Cu", 3.63, -0.01, -14.31], ["Cu", 5.39, 1.78, -14.32], ["Cu", 7.17, 3.59, -14.32], ["Cu", -0.02, -5.38, -12.54], ["Cu", 1.78, -3.61, -12.52], ["Cu", 5.39, -0.01, -12.52], ["Cu", 7.17, 1.77, -12.53], ["Cu", 1.78, -5.37, -10.73], ["Cu", 3.58, -3.6, -10.73], ["Cu", 5.39, -1.8, -10.72], ["Cu", -1.8, 3.57, -19.7], ["Cu", -0.02, 5.37, -19.69], ["Cu", -5.39, -1.76, -17.9], ["Cu", -3.59, 0.01, -17.9], ["Cu", -1.82, 1.79, -17.9], ["Cu", -0.02, 3.57, -17.91], ["Cu", 1.78, 5.36, -17.91], ["Cu", -5.41, -3.59, -16.09], ["Cu", -3.62, -1.77, -16.1], ["Cu", -1.82, 0.0, -16.09], ["Cu", 1.8, 3.57, -16.13], ["Cu", -3.62, -3.57, -14.33], ["Cu", -1.83, -1.8, -14.31], ["Cu", -0.06, -0.02, -14.29], ["Cu", 3.59, 3.55, -14.31], ["Cu", 5.39, 5.37, -14.3], ["Cu", -1.81, -3.59, -12.52], ["Cu", 1.79, 0.01, -12.51], ["Cu", 3.61, 1.77, -12.52], ["Cu", 5.4, 3.55, -12.55], ["Cu", 7.17, 5.38, -12.5], ["Cu", -0.01, -3.6, -10.72], ["Cu", 1.79, -1.79, -10.7], ["Cu", 3.59, 0.01, -10.7], ["Cu", 5.4, 1.78, -10.73], ["Cu", 7.17, 3.56, -10.72], ["Cu", 8.98, 5.38, -10.7], ["Cu", 1.81, -3.6, -8.95], ["Cu", 3.6, -1.81, -8.95], ["Cu", 5.41, 0.0, -8.95], ["Cu", -3.61, 3.57, -17.91], ["Cu", -1.81, 5.34, -17.89], ["Cu", 0.0, 7.16, -17.89], ["Cu", -7.19, -1.79, -16.09], ["Cu", -5.39, 0.0, -16.1], ["Cu", -3.6, 1.78, -16.1], ["Cu", -1.85, 3.58, -16.11], ["Cu", -0.01, 5.36, -16.13], ["Cu", 1.78, 7.17, -16.1], ["Cu", -5.41, -1.79, -14.31], ["Cu", -3.62, -0.01, -14.3], ["Cu", -1.87, 1.77, -14.28], ["Cu", 1.78, 5.35, -14.32], ["Cu", 3.58, 7.17, -14.31], ["Cu", -3.61, -1.81, -12.53], ["Cu", -1.85, -0.01, -12.51], ["Cu", -0.03, 1.78, -12.54], ["Cu", 1.79, 3.55, -12.55], ["Cu", 3.59, 5.34, -12.56], ["Cu", 5.37, 7.17, -12.52], ["Cu", -1.83, -1.8, -10.72], ["Cu", -0.04, -0.01, -10.72], ["Cu", 3.59, 3.55, -10.75], ["Cu", -0.01, -1.79, -8.95], ["Cu", 1.78, -0.01, -8.92], ["Cu", 3.6, 1.79, -8.93], ["Cu", 5.38, 3.55, -8.93], ["Cu", 7.19, 5.35, -8.95], ["Cu", 1.8, -1.79, -7.15], ["Cu", -5.36, 5.38, -14.31], ["Cu", -8.94, 0.0, -12.52], ["Cu", -3.6, 5.37, -16.1], ["Cu", -1.8, 7.14, -16.12], ["Cu", -0.01, 8.95, -16.1], ["Cu", -7.18, 0.01, -14.32], ["Cu", -5.38, 1.78, -14.31], ["Cu", -3.62, 3.58, -14.3], ["Cu", -1.82, 5.37, -14.32], ["Cu", -0.02, 7.14, -14.33], ["Cu", 1.77, 8.96, -14.31], ["Cu", -5.41, -0.01, -12.52], ["Cu", -3.63, 1.78, -12.5], ["Cu", -1.84, 3.57, -12.52], ["Cu", -0.02, 5.37, -12.52], ["Cu", -3.62, -0.02, -10.73], ["Cu", -1.81, 1.79, -10.74], ["Cu", -0.03, 3.61, -10.76], ["Cu", 1.81, 5.34, -10.76], ["Cu", 3.6, 7.17, -10.74], ["Cu", -3.6, -1.79, -8.95], ["Cu", -1.8, 0.0, -8.93], ["Cu", 1.85, 3.6, -8.94], ["Cu", 3.59, 5.36, -8.93], ["Cu", 5.39, 7.16, -8.93], ["Cu", -1.81, -1.79, -7.15], ["Cu", -0.01, 0.0, -7.15], ["Cu", 1.8, 1.79, -7.13], ["Cu", 3.6, 3.57, -7.13], ["Cu", 5.38, 5.33, -7.17], ["Cu", 0.0, -1.78, -5.34], ["Cu", 1.79, -0.01, -5.36], ["Cu", 3.62, 1.81, -5.36], ["Cu", -3.58, 7.17, -14.32], ["Cu", -1.77, 8.93, -14.31], ["Cu", -7.19, 1.78, -12.52], ["Cu", -5.38, 3.58, -12.51], ["Cu", -3.6, 5.38, -12.52], ["Cu", -1.8, 7.14, -12.53], ["Cu", -0.03, 8.95, -12.53], ["Cu", -7.19, -0.02, -10.74], ["Cu", -5.41, 1.78, -10.74], ["Cu", -3.62, 3.59, -10.74], ["Cu", -1.82, 5.39, -10.73], ["Cu", -0.04, 7.17, -10.75], ["Cu", 1.77, 8.96, -10.73], ["Cu", -5.42, -0.03, -8.95], ["Cu", -1.85, 3.6, -8.97], ["Cu", 3.58, 8.97, -8.95], ["Cu", -3.62, -0.03, -7.16], ["Cu", -1.82, 1.81, -7.15], ["Cu", 1.82, 5.37, -7.12], ["Cu", 3.57, 7.15, -7.16], ["Cu", -1.8, 0.0, -5.38], ["Cu", -0.02, 1.79, -5.38], ["Cu", 1.79, 3.59, -5.38], ["Cu", 3.62, 5.38, -5.36], ["Cu", 7.22, 8.98, -5.36], ["Cu", -0.01, 0.01, -3.56], ["Cu", 3.61, 3.61, -3.58], ["Cu", -5.38, 7.17, -12.52], ["Cu", -3.57, 8.92, -12.51], ["Cu", -1.78, 10.74, -12.51], ["Cu", -8.98, 1.8, -10.74], ["Cu", -7.17, 3.59, -10.75], ["Cu", -5.39, 5.39, -10.74], ["Cu", -3.59, 7.16, -10.73], ["Cu", -1.8, 8.95, -10.72], ["Cu", 0.0, 10.74, -10.72], ["Cu", -7.2, 1.78, -8.97], ["Cu", -5.41, 3.6, -8.96], ["Cu", -3.62, 5.4, -8.95], ["Cu", -1.81, 7.17, -8.93], ["Cu", -0.02, 8.95, -8.95], ["Cu", 1.78, 10.74, -8.93], ["Cu", -5.43, 1.78, -7.16], ["Cu", -3.62, 3.62, -7.15], ["Cu", -1.83, 5.39, -7.16], ["Cu", 0.0, 7.18, -7.14], ["Cu", 1.81, 8.96, -7.16], ["Cu", 3.57, 10.76, -7.14], ["Cu", -1.8, 3.62, -5.37], ["Cu", 0.01, 5.39, -5.36], ["Cu", 1.81, 7.17, -5.36], ["Cu", 3.58, 8.96, -5.34], ["Cu", 5.37, 10.79, -5.34], ["Cu", -1.8, 1.8, -3.58], ["Cu", -0.02, 3.6, -3.6], ["Cu", 1.81, 5.37, -3.59], ["Cu", 3.6, 7.17, -3.58], ["Cu", 5.39, 8.97, -3.59], ["Cu", 0.0, 1.82, -1.8], ["Cu", 1.81, 3.61, -1.79], ["Cu", 3.59, 5.39, -1.8], ["Cu", -5.38, 8.96, -10.74], ["Cu", -3.58, 10.75, -10.74], ["Cu", -1.78, 12.53, -10.72], ["Cu", -8.96, 3.59, -8.97], ["Cu", -7.17, 5.41, -8.95], ["Cu", -5.39, 7.18, -8.95], ["Cu", -3.6, 8.96, -8.95], ["Cu", -1.8, 10.74, -8.94], ["Cu", -0.01, 12.54, -8.92], ["Cu", -5.39, 5.41, -7.15], ["Cu", -3.61, 7.2, -7.14], ["Cu", -1.8, 8.96, -7.15], ["Cu", 0.01, 10.74, -7.17], ["Cu", -5.41, 3.61, -5.36], ["Cu", -3.62, 5.39, -5.35], ["Cu", -1.82, -5.38, -14.32]]}, "notes_on_the_results": {"doubts": ["Its moments are collinear, in the lowest order of one or two starts, and its electrons' spins never flip. Unaligned moments or spin–orbit coupling could raise the value. r²SCAN tends to overestimate metals' moments.", "The methods differ by over 30%.", "It rests on only 2 of the three cells."]}, "run_times": ["relaxations with the learned potential PET-MAD, and not DFT, 4 runs (208 atoms): 29 to 51 s each on 4 vCPUs (AMD EPYC, Intel Xeon).", "PBEsol test for moments, in VASP, 3 runs (208 atoms): 7,747 to 30,938 s each on 32 vCPUs (AMD EPYC, Intel Xeon).", "PBEsol relaxation, in VASP, 4 runs (208 atoms): 903 to 28,061 s each on 32 vCPUs (AMD EPYC, Intel Xeon).", "r²SCAN single point with optical matrix elements, in VASP, 8 runs (208 atoms): 2,275 to 33,031 s each on 32 vCPUs (AMD EPYC, Intel Xeon).", "PBEsol single point with optical matrix elements, in VASP, 8 runs (208 atoms): 2,152 to 22,701 s each on 32 vCPUs (AMD EPYC, Intel Xeon).", "single point with optical matrix elements, in VASP, with no result as it passed its time limit: 36,004 s on 32 vCPUs (Intel Xeon).", "LDA single point with optical matrix elements, in VASP, 7 runs (208 atoms): 2,284 to 19,649 s each on 32 vCPUs (AMD EPYC, Intel Xeon)."]}